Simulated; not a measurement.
{"formula": "RuS2", "space_group": "Pa-3", "property": "spin–orbit splittings at the band edges", "method": {"name": "r²SCAN with spin–orbit coupling", "program": "our DFT code", "known_error": "In our tests on 11 semiconductors with no atom heavier than tellurium, r²SCAN's split-off energies were typically 5% under the measured ones (in Carrier and Wei, arXiv:cond-mat/0403409), while its gaps are usually too narrow, and its spin splittings have had only one test against measurement (Sakano et al., arXiv:1205.3005)."}, "notes": ["The bands, and so the gap, were made self-consistent with spin–orbit coupling, with no atom moved.", "The crystal has an inversion, which with time reversal keeps every level twofold, so no band's spins are split.", "Coordinates of k are in the reciprocal axes of the conventional cell."], "values": {"r²SCAN_gap_without_the_coupling_eV": 0.87, "r²SCAN_gap_with_the_coupling_eV": 0.86, "valence_top_at": "near k = (0.45, 0, 0)", "conduction_bottom_at": "Γ", "valence_spin_splitting_meV": 0, "valence_spin_splitting_coefficient_α_eV_Å": 0, "conduction_spin_splitting_meV": 0, "conduction_spin_splitting_coefficient_α_eV_Å": 0}, "measured": ["The measured band gap is about 1.3 eV, at an unstated temperature, by an optical measurement, on a single crystal, taken here to be of the form with space group Pa-3 (Bichsel et al., Journal of Physics C Solid State Physics, 1984).", "A measured gap includes the effects of vibrations and of spin–orbit coupling, which usually narrow it, and an optical one is lower again by the exciton's binding. Where the gap is indirect, a value that isn't said to be direct or indirect may be the lowest direct gap.", "Measured: band gap 1.3 eV (pyrite, indirect, approximate, optical absorption).", "Measured: band gap 1.4 eV."], "structure": {"cell": {"a": 5.632}, "sites": [["Ru", "4a", 0, 0, 0], ["S", "8c", 0.3878, 0.3878, 0.3878]], "relaxed_in": "r²SCAN", "starting_structure": "a measured one from the Crystallography Open Database"}, "ground_state": {"method": "r²SCAN", "program": "our DFT code", "energy_above_hull_meV_per_atom": 0, "magnetic_order": "none"}, "notes_on_the_results": {"notes": ["Without the coupling, neither edge is a threefold level that lies clear of the other bands, so no split-off energy is given.", "The remaining notes are on the crystal's structure and ground state.", "An estimate puts this formula's other structure higher. It rests on a stored DFT result in ABINIT's r²SCAN, shifted by a fit to the scale of our DFT code's r²SCAN. Only the shift depends on a structure that a learned potential relaxed.", "At its size, the gap in r²SCAN is typically 20 to 40% too narrow, by our tests, and can be under half the real one."]}, "run_times": {"this_property": ["Our DFT code, r²SCAN+SOC single point with band energies (12 atoms, 5×5×5 k-mesh, with a search for the band edges): 61 s on 16 vCPUs (AMD EPYC)."]}}